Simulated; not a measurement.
{"formula": "CdSnAs2", "space_group": "I-42d", "property": "point defect", "of": {"defect": "In on Cd's site"}, "method": {"name": "HSE06 supercell at one k-point, with the atoms relaxed from where r²SCAN+rVV10 left them after a search in PBEsol, and corrected for its size, with r²SCAN+rVV10's changes of energy in a larger supercell of 96 atoms", "program": "VASP 6.6.1, with our DFT code for the band gap and the permittivities, and pydefect 0.10.1 for the correction", "known_error": "Twenty donors' levels were 0.13 eV from measured ones on average, but the eight deeper than 0.1 eV were 0.3 off and the worst 1.2; those tests had no larger supercell, no relaxation in the hybrid and no host whose gap r²SCAN closes."}, "notes": ["A shallow level's depth isn't the hybrid's own, since the model takes its mass and permittivity from the study in r²SCAN.", "The values leave out spin–orbit coupling."], "caution": "Some of these results are doubtful; see the notes after them.", "values": {"host_band_gap_eV": 0.28, "stable_charges": [1, 0], "further_charges_may_be_stable": true, "transition_levels": [{"charges": "+1/0", "above_valence_band_eV": 0.28, "below_conduction_band_eV": 0.0, "kind": "shallow donor"}]}, "structure": {"cell": {"a": 6.116, "c": 11.964}, "sites": [["Cd", "4a", 0, 0, 0], ["Sn", "4b", 0, 0, 0.5], ["As", "8d", 0.2541, 0.25, 0.125]], "relaxed_in": "r²SCAN+rVV10", "starting_structure": "a calculated one from the Materials Project"}, "ground_state": {"method": "r²SCAN+rVV10", "program": "our DFT code", "energy_above_hull_meV_per_atom": 0, "magnetic_order": "none"}, "notes_on_the_results": {"notes": ["Charges from +1 to −1 were calculated, in a supercell of 48 atoms whose images lie 11.4 Å apart. There, at one mean-value k-point, away from Γ, VASP relaxed seven defect structures with PBEsol, and then, with r²SCAN+rVV10, the best at each charge that the defect held. A relaxation stops, often at its first step in the second functional, once it is predicted to gain under 4 meV more in the first or 8 meV in the second, and that gain is counted. One that runs out of steps may have up to 50 meV left. The size correction (after Kumagai and Oba) uses a static permittivity of 15.5 to 17.0 by axis, from our DFT code's perturbation theory with r²SCAN. That functional gives this crystal next to no gap, so the permittivity is a rough one, from a coarse k-mesh that avoids the points of high symmetry.", "VASP then relaxed the perfect cell and two of the defect's structures in HSE06, on the same lattice but without dispersion forces. The perfect cell's atoms moved by up to 0.01 Å, which gained 0.01 eV, and the defect's structures were given the same moves beforehand. The valence-band top is the perfect cell's highest level, moved by r²SCAN's step from its k-point to the true top. The gap of 0.28 eV is HSE06's by our DFT code on r²SCAN's structure, plus the 0.01 eV by which relaxing widened it at the cell's k-point.", "With r²SCAN+rVV10, VASP also relaxed the states that are stable or nearly so in a larger supercell, of 96 atoms whose images lie 14.3 Å apart, and corrected them likewise. That changed their energies by 0.00 eV at +1. HSE06 wasn't run in that cell, and its energies at those charges are given the same changes.", "As the Fermi level rises through the gap, the defect's charge goes from +1 to 0. (+1/0) is shallow: no deeper state of its electron was found, and a hydrogen-like model with a calculated band mass of 0.051 free-electron masses binds it by under 0.01 eV. No negative state was found to be stable in the gap.", "Counting from the valence-band top, the study from r²SCAN+rVV10's energies, in HSE06's gap of 0.27 eV on r²SCAN's structure, has (+1/0) shallow, under 0.01 eV from the conduction-band bottom by a hydrogen-like model.", "At a charge of +1, it has 4 As at 2.65 Å, where Cd had 4 As at 2.65 Å.", "In HSE06 some of the charge is in a band at a charge of 0, so that state is left out.", "The defect's own relaxation in HSE06 gained 0.00 eV at +1.", "At a charge of −1 the extra electrons spread widely from each of the search's usual starting structures that settled in PBEsol, whose conduction band lies too low. So two distorted starting structures were relaxed again at a k-point where that band lies 0.37 eV higher. None gave a settled structure with those electrons localised in the gap. A DX centre isn't ruled out.", "These further numbers aren't settled. A state at a charge of 0 isn't counted, since some of the charge is in a band. If it is counted, then by HSE06's own states, at +1 and 0, (+1/0) lies 1.08 eV inside the conduction band. The energy of so spread an electron depends on the cell. At its one k-point, the perfect crystal's lowest empty level lies 1.38 eV above the conduction-band bottom, and the electron gains up to 0.10 eV by exchange with itself.", "With so narrow a gap in r²SCAN the bands are far from parabolic, so the band mass is rough, and so is a shallow level's depth. Only the nearest neighbours are listed, so longer bonds may be left out.", "In r²SCAN+rVV10 the crystal's bands meet or nearly do, so its step to the valence-band top is rough.", "The remaining notes are on the crystal's structure and ground state.", "The ground state's bands, in r²SCAN+rVV10, touch or overlap only slightly, and that functional can close a real gap."]}, "run_times": {"this_property": ["Our DFT code, r²SCAN single point, 2 runs (8 atoms): 5 s (75 k-points) and 12 s (432 k-points) on 4 vCPUs (AMD EPYC).", "Our DFT code, r²SCAN single point with band energies, 2 runs (8 atoms, 200 k-points): 11 s (bands at 112 k-points) and 23 s (bands at 301 k-points) on 16 vCPUs (Intel Xeon).", "Our DFT code, r²SCAN single point with band energies, 3 runs (8 atoms): from 7 s (75 k-points, bands at 4 k-points) to 15 s (200 k-points, bands at 15 k-points) on 4 vCPUs (AMD EPYC), summing to 31 s.", "Our DFT code, HSE06 single point (8 atoms, 75 k-points): 20 s on 16 vCPUs (AMD EPYC).", "Our DFT code, HSE06 single point with band energies, 3 runs (8 atoms, 75 k-points, bands at 3 k-points): 41 to 86 s each on 16 vCPUs, summing to 3.5 min.", "Our DFT code, r²SCAN DFPT permittivity and Born charges with their ground state (8 atoms, 32 k-points): 4.8 min on 4 vCPUs (AMD EPYC).", "Our DFT code, r²SCAN DFPT Γ-point phonons with their ground state (8 atoms, 32 k-points): 13 min on 4 vCPUs (AMD EPYC).", "pydefect, finite-size charge corrections, 8 runs: 2 to 3 s each on 4 vCPUs (AMD EPYC), summing to 17 s.", "Its runs, timed or not, include those on the perfect crystal, and the semilocal search for the defect's structures."]}}